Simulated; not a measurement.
{"formula": "Sm2As4O9", "space_group": "P-1", "property": "orbital make-up of the electronic states", "method": {"name": "r²SCAN, with Löwdin's projections of the states", "program": "our DFT code", "known_error": "In our tests on 61 crystals, our DFT code and VASP agreed within 0.05 eV on a centre and 1 point on a share nine times in ten, but another choice of orbitals often changes a share by 10 to 60% of itself, and typically moves a centre by 0.1 eV, or by 0.3 for an early metal's d and 0.7 for a metal's p."}, "notes": ["Our DFT code projects the states on free atoms' orbitals, made orthogonal by Löwdin's method, and our own script averages over energy, so counts and shares are approximate.", "A shell's centre is the mean energy of the middle 80% of its filled states, over all its element's atoms, and its marks are the means around their 10% and 90% points. Its count includes its share of the bonds, so a formally empty shell has one too.", "What a shell has below the lowest energy that is counted, as in the 2s bands of N, O and F, is left out, so its count can be short.", "Energies are from the valence-band top, and states are counted down to −12 eV, or −17 for As 4s. A shell may have gaps between its marks, so its centre is a mean and needn't be a level. Weight in a distant band can pull a mark far out, and the centre too.", "The shares of the highest filled and the lowest empty state are means over any states that are degenerate with them. Those within 0.3 eV can differ, since a flatter band nearby can outweigh that state.", "The rest of the states lies in shells that aren't named, such as most elements' outer s, or in no orbital, as between the atoms. Most metals' empty p shells aren't projected on, so their neighbours' counts and shares take in part of that weight.", "The d shell of Sm is wide enough to take in part of the neighbours' states, so its weight in the filled states can be too high.", "The remaining notes are on the crystal's structure and ground state.", "Sm is calculated as trivalent, with its 4f electrons held in the core, so their moment and levels are left out. Its PAW file is pslibrary's, regenerated with an added f projector that was set by agreement with VASP.", "Sm's empty 4f level may really lie below the conduction band, and narrow the gap.", "The gap in r²SCAN is usually too narrow, unless a real 4f level lies inside it."], "values": {"filled_shells": {"Sm 5d": {"electrons_per_atom": 1.1, "centre_eV": -3.45, "lower_mark_eV": -6.0, "upper_mark_eV": -1.4}, "As 4s": {"electrons_per_atom": 1.3, "centre_eV": -6.92, "lower_mark_eV": -10.3, "upper_mark_eV": -0.6}, "As 4p": {"electrons_per_atom": 1.8, "centre_eV": -3.8, "lower_mark_eV": -6.3, "upper_mark_eV": -0.7}, "O 2p": {"electrons_per_atom": 4.9, "centre_eV": -3.04, "lower_mark_eV": -6.6, "upper_mark_eV": -1.0}}, "shares_within_0.3_eV_of_the_valence_band_top_percent": {"O 2p": 58, "As 4p": 19, "As 4s": 18, "Sm 5d": 2, "the rest": 3}, "shares_within_0.3_eV_of_the_conduction_band_bottom_percent": {"As 4p": 57, "O 2p": 15, "Sm 5d": 9, "As 4s": 2, "the rest": 17}, "shares_of_the_highest_filled_state_percent": {"O 2p": 57, "As 4s": 20, "As 4p": 19, "Sm 5d": 1, "the rest": 2}, "shares_of_the_lowest_empty_state_percent": {"As 4p": 54, "O 2p": 15, "Sm 5d": 11, "As 4s": 3, "the rest": 18}}, "structure": {"cell": {"a": 6.825, "b": 7.588, "c": 9.661, "alpha": 96.01, "beta": 104.06, "gamma": 104.44}, "sites": [["Sm", "2i", 0.2212, 0.0319, 0.4072], ["Sm", "2i", 0.2512, 0.5581, 0.3813], ["As", "2i", 0.1805, 0.2745, 0.0672], ["As", "2i", 0.2484, 0.4197, 0.7119], ["As", "2i", 0.3074, 0.8502, 0.705], ["As", "2i", 0.3188, 0.7408, 0.0837], ["O", "2i", 0.0032, 0.7258, 0.3306], ["O", "2i", 0.1007, 0.8215, 0.9967], ["O", "2i", 0.1278, 0.9601, 0.6261], ["O", "2i", 0.1335, 0.6036, 0.6426], ["O", "2i", 0.1782, 0.5158, 0.1183], ["O", "2i", 0.2202, 0.2494, 0.2474], ["O", "2i", 0.3433, 0.3704, 0.5604], ["O", "2i", 0.367, 0.8384, 0.2625], ["O", "2i", 0.4094, 0.8323, 0.5522]], "relaxed_in": "r²SCAN", "starting_structure": "a calculated one from the Materials Project"}, "ground_state": {"method": "r²SCAN", "program": "our DFT code", "energy_above_hull_meV_per_atom": 2, "magnetic_order_without_4f_moments": "none"}, "run_times": {"this_property": ["Our DFT code, r²SCAN single point with density of states (30 atoms, 48 k-points, 432-point k-mesh for the density of states): 2.0 min on 16 vCPUs (AMD EPYC)."]}}